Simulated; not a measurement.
{"formula": "Nb5RuIr4", "space_group": "P4/mmm", "property": "plasma frequency and Fermi velocity", "method": {"name": "r²SCAN", "program": "The DFT code and BoltzTraP2 26.3.1", "known_error": "In our tests on 28 metals, its plasma frequencies missed the measured ones by 13% in the median and were mostly too high, most of all in the magnets Fe and FeSn, at 1.7 and 2.6 times the measured."}, "notes": ["BoltzTraP2 interpolated the bands from 867 irreducible k-points. The sums over the Fermi surface are at 300 K, without spin–orbit coupling. The plasma frequency is Drude's, unscreened. All electrons are taken to have one mean free path λ, which isn't calculated. Correlations that make electrons heavier are left out."], "structure": {"cell": {"a": 2.88, "c": 19.075}, "sites": [["Nb", "1a", 0, 0, 0], ["Nb", "2g", 0, 0, 0.2013], ["Nb", "2g", 0, 0, 0.4032], ["Ru", "1d", 0.5, 0.5, 0.5], ["Ir", "2h", 0.5, 0.5, 0.1007], ["Ir", "2h", 0.5, 0.5, 0.3028]], "relaxed_in": "r²SCAN", "starting_structure": "a calculated one from the Alexandria database"}, "values": {"plasma_frequency_eV": 6.69, "rms_fermi_velocity_1e5_m_per_s": 5.66, "resistivity_times_mean_free_path_1e-16_ohm_m2": 6.73, "lowest_plasma_frequency_eV": 5.41, "highest_plasma_frequency_eV": 7.24, "resistivity_times_mean_free_path_along_best_axis_1e-16_ohm_m2": 5.71, "resistivity_times_mean_free_path_along_worst_axis_1e-16_ohm_m2": 10.4}, "ground_state": {"method": "r²SCAN", "program": "dft", "energy_above_hull_meV_per_atom": 59, "magnetic_order": "none"}, "notes_on_the_results": {"notes": ["The plasma frequency is 7.24 eV in the ab plane and 5.41 along c, with a root mean square of 6.69. On their own k-mesh, these sums have 0.84 states per eV and atom at the Fermi level.", "The resistivity times λ is 5.71 × 10⁻¹⁶ Ω m² in the ab plane and 10.4 along c, with a harmonic mean of 6.73."]}, "run_times": {"this_property": ["r²SCAN single point with band energies (10 atoms, 288 k-points, bands at 70 k-points): 18 s on 4 vCPUs (AMD EPYC).", "r²SCAN single point with band energies, 6 runs (10 atoms, 288 k-points): from 9 s (bands at 155 k-points) to 20 s (bands at 867 k-points) on 16 vCPUs (AMD EPYC), summing to 98 s.", "BoltzTraP2, band interpolation and Boltzmann transport, 4 runs (10 atoms, 15 bands): from 11 s (155 irreducible k-points) to 19 s (867 irreducible k-points) on 4 vCPUs (AMD EPYC), summing to 56 s.", "Together these used 31 vCPU-minutes."]}}